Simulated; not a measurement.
{"series": "Capture at the levels of S_O–Sr_Hf in monoclinic HfO₂", "what_changes": "the charge", "about": "These values are gathered from the members' own records, and the series may have further members that aren't given here. A pair of members is compared in the methods that have both. The methods disagree on it if two put it in opposite orders, each by more than any stated margin, and it's otherwise too close to tell if one is within that margin. Signs are counted likewise. A percentage is null where the mean size is within the margin. Agreement between methods doesn't show that they're right.", "quantities": [{"quantity": "the level above the valence band, in eV", "methods_and_checks": ["DFT, in supercells of 120 to 224 sites, with the screened hybrid HSE06, r²SCAN with 1/ε∞ of exact exchange (DD-r²SCAN), the middle-range hybrid HISS and plain r²SCAN. Each has its own band edges and its own curves, along the line between the two charges' minima. A small v is a vacancy. HSE06's levels passed their lab check, missing 55 measured ones, mostly in Si, Ge and GaN, by 0.13 eV on average (10% of the gap), while HISS's and r²SCAN's failed it. HSE06's differences within a host missed by 0.14 eV, nearly their own mean size, its only three in oxides were about 0.4 eV too shallow, and no gate oxide or silicon nitride was checked."], "members": [{"member": "(+3/+2)", "note": "It lies on site 2 of O's 2 kinds (3 Hf at a mean 2.08 Å in the crystal). +3 is never the stable charge. Its own record has further notes. In S_O–Sr_Hf(+3), S has left its site. In S_O–Sr_Hf(+2), S has left its site.", "HSE06": 1.03, "DD-r²SCAN": 1.47, "HISS": 1.47, "r²SCAN": 0.4}, {"member": "(+1/0)", "note": "It lies on site 2 of O's 2 kinds (3 Hf at a mean 2.08 Å in the crystal). +1 is never the stable charge. Its own record has further notes. In S_O–Sr_Hf(+1), S has left its site. In S_O–Sr_Hf(0), S has left its site.", "HSE06": 1.7, "DD-r²SCAN": 2.13, "HISS": 2.16, "r²SCAN": 1.02}, {"member": "(-1/-2)", "note": "It lies on site 2 of O's 2 kinds (3 Hf at a mean 2.08 Å in the crystal). -1 is never the stable charge. Its own record has further notes. In S_O–Sr_Hf(-1), S has left its site.", "HSE06": 2.27, "DD-r²SCAN": 2.7, "HISS": 2.8, "r²SCAN": 1.57}], "agreement": {"margin": 0.03, "all methods": {"on_each_member's_sign": {"disagree": 0}, "on_each_pair's_order": {"disagree": 0}}, "DD-r²SCAN against HSE06": {"on_each_member's_sign": {"disagree": 0}, "on_each_pair's_order": {"disagree": 0}, "mean_difference": 0.433, "mean_absolute_difference_as_percent_of_the_mean_size": 26.0, "mean_absolute_difference_in_changes_between_members_as_percent_of_their_mean_size": 0.8}, "HISS against HSE06": {"on_each_member's_sign": {"disagree": 0}, "on_each_pair's_order": {"disagree": 0}, "mean_difference": 0.477, "mean_absolute_difference_as_percent_of_the_mean_size": 28.6, "mean_absolute_difference_in_changes_between_members_as_percent_of_their_mean_size": 7.3}, "r²SCAN against HSE06": {"on_each_member's_sign": {"disagree": 0}, "on_each_pair's_order": {"disagree": 0}, "mean_absolute_difference_as_percent_of_the_mean_size": 40.2, "mean_absolute_difference_in_changes_between_members_as_percent_of_their_mean_size": 5.6}}}, {"quantity": "the mean of the two charges' relaxation energies, in eV", "methods_and_checks": ["DFT, in supercells of 120 to 224 sites, with the screened hybrid HSE06, r²SCAN with 1/ε∞ of exact exchange (DD-r²SCAN), the middle-range hybrid HISS and plain r²SCAN. Each has its own band edges and its own curves, along the line between the two charges' minima. A small v is a vacancy. These missed their lab check: 20 in HSE06, mostly in GaN, were too large by 0.17 eV on average (53% of their mean), as an offset and not a factor, though changes within a host were good to 28%."], "members": [{"member": "(+3/+2)", "note": "It lies on site 2 of O's 2 kinds (3 Hf at a mean 2.08 Å in the crystal). +3 is never the stable charge. Its own record has further notes. In S_O–Sr_Hf(+3), S has left its site. In S_O–Sr_Hf(+2), S has left its site. r²SCAN's rests on an extended curve.", "HSE06": 1.25, "DD-r²SCAN": 1.33, "HISS": 1.41, "r²SCAN": 1.09}, {"member": "(+1/0)", "note": "It lies on site 2 of O's 2 kinds (3 Hf at a mean 2.08 Å in the crystal). +1 is never the stable charge. Its own record has further notes. In S_O–Sr_Hf(+1), S has left its site. In S_O–Sr_Hf(0), S has left its site.", "HSE06": 1.16, "DD-r²SCAN": 1.23, "HISS": 1.28, "r²SCAN": 1.02}, {"member": "(-1/-2)", "note": "It lies on site 2 of O's 2 kinds (3 Hf at a mean 2.08 Å in the crystal). -1 is never the stable charge. Its own record has further notes. In S_O–Sr_Hf(-1), S has left its site.", "HSE06": 1.19, "DD-r²SCAN": 1.22, "HISS": 1.27, "r²SCAN": 1.04}], "agreement": {"margin": 0.03, "all methods": {"on_each_member's_sign": {"disagree": 0}, "on_each_pair's_order": {"disagree": 0}}, "DD-r²SCAN against HSE06": {"on_each_member's_sign": {"disagree": 0}, "on_each_pair's_order": {"disagree": 0}, "mean_difference": 0.06, "mean_absolute_difference_as_percent_of_the_mean_size": 5.0, "mean_absolute_difference_in_changes_between_members_as_percent_of_their_mean_size": 55.6}, "HISS against HSE06": {"on_each_member's_sign": {"disagree": 0}, "on_each_pair's_order": {"disagree": 0}, "mean_difference": 0.12, "mean_absolute_difference_as_percent_of_the_mean_size": 10.0, "mean_absolute_difference_in_changes_between_members_as_percent_of_their_mean_size": 88.9}, "r²SCAN against HSE06": {"on_each_member's_sign": {"disagree": 0}, "on_each_pair's_order": {"disagree": 0}, "mean_difference": -0.15, "mean_absolute_difference_as_percent_of_the_mean_size": 12.5, "mean_absolute_difference_in_changes_between_members_as_percent_of_their_mean_size": 22.2}}}, {"quantity": "the classical barrier to capturing an electron, in eV, where the level is in the gap and the curves give one under 2.5", "methods_and_checks": ["DFT, in supercells of 120 to 224 sites, with the screened hybrid HSE06, r²SCAN with 1/ε∞ of exact exchange (DD-r²SCAN), the middle-range hybrid HISS and plain r²SCAN. Each has its own band edges and its own curves, along the line between the two charges' minima. A small v is a vacancy. These missed their lab check: half of 16 in HSE06 were 0.12 to 2.3 eV where the measured activation energy is under 0.09, so a high one doesn't show that the real capture is slow."], "members": [{"member": "(+3/+2)", "note": "It lies on site 2 of O's 2 kinds (3 Hf at a mean 2.08 Å in the crystal). +3 is never the stable charge. Its own record has further notes. In S_O–Sr_Hf(+3), S has left its site. In S_O–Sr_Hf(+2), S has left its site. DD-r²SCAN's rests on an extended curve."}, {"member": "(+1/0)", "note": "It lies on site 2 of O's 2 kinds (3 Hf at a mean 2.08 Å in the crystal). +1 is never the stable charge. Its own record has further notes. In S_O–Sr_Hf(+1), S has left its site. In S_O–Sr_Hf(0), S has left its site."}, {"member": "(-1/-2)", "note": "It lies on site 2 of O's 2 kinds (3 Hf at a mean 2.08 Å in the crystal). -1 is never the stable charge. Its own record has further notes. In S_O–Sr_Hf(-1), S has left its site. DD-r²SCAN's rests on an extended curve."}]}, {"quantity": "the classical barrier to capturing a hole, in eV, where the level is in the gap and the curves give one under 2.5", "methods_and_checks": ["DFT, in supercells of 120 to 224 sites, with the screened hybrid HSE06, r²SCAN with 1/ε∞ of exact exchange (DD-r²SCAN), the middle-range hybrid HISS and plain r²SCAN. Each has its own band edges and its own curves, along the line between the two charges' minima. A small v is a vacancy. These missed their lab check: half of 16 in HSE06 were 0.12 to 2.3 eV where the measured activation energy is under 0.09, so a high one doesn't show that the real capture is slow."], "members": [{"member": "(+3/+2)", "note": "It lies on site 2 of O's 2 kinds (3 Hf at a mean 2.08 Å in the crystal). +3 is never the stable charge. Its own record has further notes. In S_O–Sr_Hf(+3), S has left its site. In S_O–Sr_Hf(+2), S has left its site.", "HSE06": 0.0, "DD-r²SCAN": 0.03, "HISS": 0.01}, {"member": "(+1/0)", "note": "It lies on site 2 of O's 2 kinds (3 Hf at a mean 2.08 Å in the crystal). +1 is never the stable charge. Its own record has further notes. In S_O–Sr_Hf(+1), S has left its site. In S_O–Sr_Hf(0), S has left its site. DD-r²SCAN's and r²SCAN's rest on an extended curve.", "r²SCAN": 0.0}, {"member": "(-1/-2)", "note": "It lies on site 2 of O's 2 kinds (3 Hf at a mean 2.08 Å in the crystal). -1 is never the stable charge. Its own record has further notes. In S_O–Sr_Hf(-1), S has left its site."}]}]}